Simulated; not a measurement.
{"formula": "Cs2I3O8(IO3)", "space_group": "P6_3", "property": "elastic stiffness", "method": {"name": "r²SCAN, from the stresses under small strains with the atoms relaxed, at 0 K", "program": "dft", "known_error": "In our tests of r²SCAN on semiconductors and insulators without moments, the bulk modulus was typically 6% from the measured one (167 crystals), and the shear modulus 4%, mostly too high (57)."}, "notes": ["The values leave out spin–orbit coupling.", "The remaining notes are on the crystal's structure and ground state.", "The gap in r²SCAN is typically 20 to 30% too narrow, by our tests."], "caution": "Some of these results are doubtful; see the notes after them.", "values": {"bulk_modulus_GPa": null, "shear_modulus_GPa": null, "young_modulus_GPa": null, "poisson_ratio": null, "elastically_stable": null, "elastic_constants_GPa": null, "density_g_per_cm3": 4.91}, "structure": {"cell": {"a": 7.311, "c": 13.874}, "sites": [["Cs", "2b", "1/3", "2/3", 0], ["Cs", "2b", "1/3", "2/3", 0.3722], ["I", "2a", 0, 0, 0.4262], ["I", "6c", 0.1407, 0.807, 0.6761], ["O", "2a", 0, 0, 0.1682], ["O", "2b", "1/3", "2/3", 0.6957], ["O", "6c", 0.0535, 0.6672, 0.1837], ["O", "6c", 0.0931, 0.8404, 0.8662], ["O", "6c", 0.1147, 0.7616, 0.5486]], "relaxed_in": "r²SCAN", "starting_structure": "a calculated one from the Materials Project"}, "ground_state": {"method": "r²SCAN", "program": "dft", "energy_above_hull_meV_per_atom": 0, "magnetic_order": "none"}, "notes_on_the_results": {"notes": ["Two cells with opposite strains lie on average 0.41 meV per atom lower than they would if their stress were linear in the strain, so the stresses give no reliable elastic constants. That happens where the structure is a shallow saddle at 0 K, so that a small strain of either sign tips its atoms off their places.", "A linear fit to the stresses all the same gives, in GPa, C₁₁ = 28.8, C₁₂ = 34.2, C₁₃ = 12.1, C₃₃ = 45.0, C₄₄ = 13.1 (atoms relaxed under strains of about 1%, x along a and y in the plane of a and b). By those the crystal would be mechanically unstable, but such a fit can't show that it is. These numbers may be far off, and don't count as results."]}, "run_times": {"this_property": ["r²SCAN relaxation in a fixed cell for the elastic constants, 5 runs (34 atoms, 48 k-points): from 28 s (2 steps) to 7.9 min (12 steps) on 16 vCPUs (Intel Xeon), summing to 16 min."]}}